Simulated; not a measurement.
{"formula": "Ca2Pd3AuSn4", "space_group": "P-4m2", "property": "plasma frequency and Fermi velocity", "method": {"name": "r²SCAN", "program": "The DFT code and BoltzTraP2 26.3.1", "known_error": "In our tests on 28 metals, its plasma frequencies missed the measured ones by 13% in the median and were mostly too high, most of all in the magnets Fe and FeSn, at 1.7 and 2.6 times the measured."}, "notes": ["BoltzTraP2 interpolated the bands from 1470 irreducible k-points. The sums over the Fermi surface are at 300 K, without spin–orbit coupling. The plasma frequency is Drude's, unscreened. All electrons are taken to have one mean free path λ, which isn't calculated. Correlations that make electrons heavier are left out."], "structure": {"cell": {"a": 4.559, "c": 10.927}, "sites": [["Ca", "2g", 0, 0.5, 0.2436], ["Pd", "1a", 0, 0, 0], ["Pd", "2g", 0, 0.5, 0.6299], ["Au", "1b", 0.5, 0.5, 0], ["Sn", "1c", 0.5, 0.5, 0.5], ["Sn", "1d", 0, 0, 0.5], ["Sn", "2g", 0, 0.5, 0.8676]], "relaxed_in": "r²SCAN", "starting_structure": "a calculated one from the Alexandria database"}, "values": {"plasma_frequency_eV": 5.15, "rms_fermi_velocity_1e5_m_per_s": 7.36, "resistivity_times_mean_free_path_1e-16_ohm_m2": 14.1, "lowest_plasma_frequency_eV": 3.72, "highest_plasma_frequency_eV": 5.73, "resistivity_times_mean_free_path_along_best_axis_1e-16_ohm_m2": 11.1, "resistivity_times_mean_free_path_along_worst_axis_1e-16_ohm_m2": 29.7}, "ground_state": {"method": "r²SCAN", "program": "dft", "energy_above_hull_meV_per_atom": 50, "magnetic_order": "none"}, "notes_on_the_results": {"notes": ["The plasma frequency is 5.73 eV in the ab plane and 3.72 along c, with a root mean square of 5.15. On their own k-mesh, these sums have 0.43 states per eV and atom at the Fermi level.", "The resistivity times λ is 11.1 × 10⁻¹⁶ Ω m² in the ab plane and 29.7 along c, with a harmonic mean of 14.1."]}, "run_times": {"this_property": ["r²SCAN single point with band energies (10 atoms, 196 k-points, bands at 40 k-points): 27 s on 4 vCPUs (AMD EPYC).", "r²SCAN single point with band energies, 9 runs (10 atoms, 196 k-points): from 16 s (bands at 105 k-points) to 49 s (bands at 320 k-points) on 16 vCPUs (AMD EPYC), summing to 5.2 min.", "BoltzTraP2, band interpolation and Boltzmann transport, 5 runs (10 atoms, 7 bands): from 6 s (40 irreducible k-points) to 18 s (1,470 irreducible k-points) on 4 vCPUs (Intel Xeon), summing to 45 s.", "Together these used 88 vCPU-minutes."]}}